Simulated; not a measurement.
{"material": "LuCd", "space_group": "Pm-3m (221)", "method": "Plane-wave PAW DFT in our DFT code, on a perfect, fully ordered crystal, which may really be disordered, or stable only at another pressure or temperature. The main method, r²SCAN, relaxed it at 0 K within its space group, and searched its primitive cell for a lower electronic or magnetic state. Its Fermi surface is in r²SCAN, PBEsol, LAK (the meta-GGA of Lebeda, Aschebrock and Kümmel), HSE06 and r²SCAN with spin–orbit coupling, all from that structure and any moments, with no further search. Spin–orbit coupling is left out unless it's named. The interpolated bands were cut into sheets at a row of energies, for a thermal mean at 295 K, and Chambers's formula was summed over the electrons' semiclassical orbits on them, without magnetic breakdown. Except in any section on phonons, the scattering isn't calculated. Every state is assumed to have either the same mean free path λ or the same relaxation time, whose size then cancels from the weak-field Hall coefficient.", "definitions": "The Hall tensor R is that of E = (R B) × J, and is negative for electrons. Its mean is a third of its trace. The Hall density is 1/|eR|, from that mean, and counts the carriers only for a single round pocket. ρλ is the resistivity times an equal path, and its mean is that of the mean conductivity. The Hall mobility is the size of the mean R over the mean resistivity, so in an anisotropic metal it mixes directions. It's left out where the anisotropy is extreme, or puts it above the mobility for every choice of axes. The ballistic conductance is per area of the named plane. x lies along a, y in the plane of a and b, and z at right angles to both.", "tests": "Our tests, as shares of a Hall tensor's largest component (or of 0.5e-10 m³/C, if that is more), for assumed scattering: in the main method, finer meshes and sheets moved about 4,000 metals' tensors at 0 K by a median 0.3%, about one in 100 by over 10%, and the worst by 56%. Our own sum over the triangles stands in for the orbits where the usual sheets failed, where ρλ differs over tenfold between directions, or where the tensors at 0 and 295 K lie very far apart. In PBEsol, VASP with BoltzTraP2 repeated 131 cells of up to 8 atoms within a median 2.5% for equal paths and 5% for equal times, though a tenth were over about 20% off, and the worst 73%. The finer settings moved the mean transverse magnetoresistance at 100 T nm by a median 0.3% of itself and up to 20%, where it's over 0.001%. HSE06's k-mesh is twice as coarse as the others', and neither it nor the phonons' meshes were tested.", "lab_check": "Our Hall coefficients missed their lab check, which was fixed beforehand for equal paths. In 15 nonmagnetic compounds at room temperature, two of them silicides and none an aluminide, the main method's differed from the measured ones by a median 59%, with one sign wrong, and 5 of 14 elements' signs were wrong too. For equal times the compounds' differed by 57%, with no sign wrong. With the phonons' own scattering they differed by 39%, with no sign wrong, in the 14 that gave a value. Most of the measurements are of films or were read off figures, and three doubtful ones were left out. Other studies of three of our worst misses, which we looked for only afterwards, differ from those used by up to tenfold and lie nearer to ours, so these figures may overstate our errors up to twofold.", "series": ["The Cd–Lu system: Hall coefficients", "Crystals in Pm-3m with 1 Cd and 1 X in the primitive cell: Hall coefficients", "Crystals in Pm-3m with 1 Lu and 1 X in the primitive cell: Hall coefficients"], "doubts": ["Some of these results are doubtful; see the notes after them."], "with_the_phonons'_scattering": {"method": "The linearised Boltzmann equation was solved at 295 K, at each functional's own 0 K lattice and without spin–orbit coupling, with harmonic phonons and their couplings from density-functional perturbation theory. It leaves out thermal expansion, anharmonicity, defects and all other scattering. The mean free path is ρλ over the resistivity, averaged over three axes.", "doubts": ["Some of these results are doubtful; see the notes after them."], "by_method": {"r²SCAN": {"Hall_coefficient_1e-10_m3_C": -0.354, "resistivity_uohm_cm": 15.5, "mean_free_path_nm": 7.83, "Hall_mobility_cm2_V_s": 2.3, "cell_lengths_A": [3.643, 3.643, 3.643]}, "PBEsol": {"Hall_coefficient_1e-10_m3_C": -0.147, "resistivity_uohm_cm": 18.6, "mean_free_path_nm": 6.17, "Hall_mobility_cm2_V_s": 0.79, "cell_lengths_A": [3.608, 3.608, 3.608]}, "RPBE": {"Hall_coefficient_1e-10_m3_C": -1.07, "resistivity_uohm_cm": 15.0, "mean_free_path_nm": 7.98, "Hall_mobility_cm2_V_s": 7.1, "cell_lengths_A": [3.722, 3.722, 3.722]}}, "the_resistivity's_lab_check": "This method missed its lab check. At room temperature the main method differed from the measured phonon-limited resistivities of 10 compounds by a factor of 1.6 on average (7 too low). Studies of one compound can differ by 70%. It differed from 16 less certain values, most of which include defects' resistance, by a factor of 1.9 on average (15 too low).", "notes_on_the_results": {"doubts": ["In PBEsol the program puts the Hall tensor's numerical error at over 5%."]}}, "Hall_coefficient_at_295_K_for_assumed_scattering_1e-10_m3_C": {"r²SCAN": {"equal_mean_free_paths": 1.21, "equal_relaxation_times": 0.836}, "PBEsol": {"equal_mean_free_paths": 0.813, "equal_relaxation_times": 0.684}, "LAK": {"equal_mean_free_paths": 1.19, "equal_relaxation_times": 0.869}, "HSE06": {"equal_mean_free_paths": 1.24, "equal_relaxation_times": 0.652}, "r²SCAN with spin–orbit coupling": {"equal_mean_free_paths": 1.09, "equal_relaxation_times": 0.934}}, "its_mean_for_equal_paths": {"sign": "All 5 methods with a value have it positive, though they share that assumption.", "range_across_methods_1e-10_m3_C": 0.427, "as_percent_of_their_mean_size": 39.0}, "by_band_in_r²SCAN_for_equal_paths": {"about": "The bands near the Fermi level, upwards in energy, but for those with next to no part. Two that a screw axis sticks together on a face of the zone count as one.", "bands": [{"percent_of_the_conductivity": 18.3, "part_of_the_mean_Hall_coefficient_1e-10_m3_C": 0.973}, {"percent_of_the_conductivity": 81.1, "part_of_the_mean_Hall_coefficient_1e-10_m3_C": 0.437}, {"percent_of_the_conductivity": 0.5, "part_of_the_mean_Hall_coefficient_1e-10_m3_C": -0.199}]}, "magnetoresistance": {"about": "The rise of the resistivity in a field, in % and to no finer than 0.001, for equal paths. It depends only on the field times the path. A mean is over fields and currents along x, y and z. These values have no lab check.", "transverse_mean": {"r²SCAN": {"100 T nm": 1.4, "1000 T nm": 24.0}, "PBEsol": {"100 T nm": 1.6, "1000 T nm": 27.0}, "LAK": {"100 T nm": 1.2, "1000 T nm": 24.0}, "HSE06": {"100 T nm": 1.3, "1000 T nm": 23.0}, "r²SCAN with spin–orbit coupling": {"100 T nm": 1.0, "1000 T nm": 23.0}}, "longitudinal_mean": {"r²SCAN": {"100 T nm": 0.24, "1000 T nm": 4.4}, "PBEsol": {"100 T nm": 0.36, "1000 T nm": 5.9}, "LAK": {"100 T nm": 0.19, "1000 T nm": 3.6}, "HSE06": {"100 T nm": 0.18, "1000 T nm": 3.5}, "r²SCAN with spin–orbit coupling": {"100 T nm": 0.12, "1000 T nm": 3.7}}}, "Fermi_surface": {"r²SCAN": {"rho_lambda_1e-16_ohm_m2": 12.1, "mean_speed_1e5_m_s": 6.46, "ballistic_conductance_1e15_S_m2": {"(001)": 0.553, "(110)": 0.637, "(111)": 0.663}}, "PBEsol": {"rho_lambda_1e-16_ohm_m2": 11.6, "mean_speed_1e5_m_s": 5.54, "ballistic_conductance_1e15_S_m2": {"(001)": 0.587, "(110)": 0.664, "(111)": 0.681}}, "LAK": {"rho_lambda_1e-16_ohm_m2": 12.2, "mean_speed_1e5_m_s": 6.77, "ballistic_conductance_1e15_S_m2": {"(001)": 0.546, "(110)": 0.63, "(111)": 0.657}}, "HSE06": {"rho_lambda_1e-16_ohm_m2": 12.3, "mean_speed_1e5_m_s": 7.77, "ballistic_conductance_1e15_S_m2": {"(001)": 0.541, "(110)": 0.628, "(111)": 0.659}}, "r²SCAN with spin–orbit coupling": {"rho_lambda_1e-16_ohm_m2": 12.5, "mean_speed_1e5_m_s": 6.39, "ballistic_conductance_1e15_S_m2": {"(001)": 0.531, "(110)": 0.614, "(111)": 0.642}}}, "at_0_K": {"Hall_coefficient_1e-10_m3_C": {"r²SCAN": {"equal_mean_free_paths": 1.18, "equal_relaxation_times": 0.782}}, "largest_change_of_a_component_with_finer_meshes_and_sheets_in_r²SCAN": {"equal_mean_free_paths": {"1e-10_m3_C": 0.001, "percent_of_the_largest_component": 0.1}, "equal_relaxation_times": {"1e-10_m3_C": 0.005, "percent_of_the_largest_component": 0.6}}}, "copper_calculated_likewise": {"Hall_coefficient_at_295_K_1e-10_m3_C": {"with_the_phonons'_scattering": {"r²SCAN": -0.399, "PBEsol": -0.389, "RPBE": -0.477}, "equal_mean_free_paths": {"r²SCAN": -0.357, "PBEsol": -0.358, "LAK": -0.35, "HSE06": -0.375}, "equal_relaxation_times": {"r²SCAN": -0.452, "PBEsol": -0.453, "LAK": -0.444, "HSE06": -0.472}}, "transverse_magnetoresistance_at_100_T_nm_percent": {"r²SCAN": 0.027, "PBEsol": 0.027, "LAK": 0.027, "HSE06": 0.028}}, "structure_in_r²SCAN": {"conventional_cell": {"lengths_A": [3.6433, 3.6433, 3.6433], "angles_deg": [90.0, 90.0, 90.0]}, "primitive_vectors_A": [[3.6433, 0.0, 0.0], [0.0, 3.6433, 0.0], [0.0, 0.0, 3.6433]], "fractional_sites": [["Lu", 0.0, 0.0, 0.0], ["Cd", 0.5, 0.5, 0.5]]}, "notes_on_the_results": {"doubts": ["The mean Hall coefficient's sign depends on the scattering: r²SCAN's for equal paths is the opposite of that for the phonons' own scattering in r²SCAN, PBEsol and RPBE, and so may be wrong."]}, "run_times": ["r²SCAN relaxation of the crystal, with a search for lower electronic states, in our DFT code (2 atoms): 22 s on 32 vCPUs (Intel Xeon).", "r²SCAN Fermi sheets at 295 K, with their orbits in a magnetic field, in our DFT code (2 atoms): 154 s on 16 vCPUs (Intel Xeon).", "r²SCAN Fermi sheets at 0 K, with their orbits in a magnetic field, in our DFT code, 2 runs (2 atoms): 8 to 36 s each on 16 vCPUs (AMD EPYC, Intel Xeon).", "PBEsol Fermi sheets at 295 K, with their orbits in a magnetic field, in our DFT code (2 atoms): 85 s on 16 vCPUs (Intel Xeon).", "LAK Fermi sheets at 295 K, with their orbits in a magnetic field, in our DFT code (2 atoms): 48 s on 16 vCPUs (AMD EPYC).", "HSE06 Fermi sheets at 295 K, with their orbits in a magnetic field, in our DFT code (2 atoms): 60 s on 16 vCPUs (AMD EPYC).", "r²SCAN with spin–orbit coupling Fermi sheets at 295 K, with their orbits in a magnetic field, in our DFT code (2 atoms): 120 s on 16 vCPUs (Intel Xeon).", "r²SCAN phonons and their Hall coefficient, in our DFT code (2 atoms): 195 s on 32 vCPUs (AMD EPYC).", "PBEsol relaxation of the crystal, with a search for lower electronic states, in our DFT code (2 atoms): 16 s on 32 vCPUs (AMD EPYC 9755).", "PBEsol phonons and their Hall coefficient, in our DFT code (2 atoms): 130 s on 32 vCPUs (AMD EPYC).", "RPBE relaxation of the crystal, with a search for lower electronic states, in our DFT code (2 atoms): 21 s on 32 vCPUs (AMD EPYC 9755).", "RPBE phonons and their Hall coefficient, in our DFT code (2 atoms): 155 s on 32 vCPUs (AMD EPYC)."]}